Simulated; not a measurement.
{"formula": "Gd3Lu13O24", "space_group": "C2", "property": "infrared spectrum", "method": {"name": "r²SCAN, from the harmonic vibrations at Γ and the Born charges, with those charges from Berry phases, and with the electronic permittivity in HSE06", "program": "dft", "known_error": "In our tests of r²SCAN on 200 measured infrared and Raman lines of 41 crystals, half of the frequencies were within 1.6% and nine in ten within 7%, soft ones worst, but no intensity was compared with a measurement; none of those tests was on a magnet."}, "notes": ["By symmetry, the optical modes are 57A + 60B, seen in both Raman and infrared spectra.", "Only a few kinds of bond are examined in naming a mode's motion, so it may also stretch others.", "The lines are at their harmonic, transverse frequencies. Stability away from Γ wasn't calculated. Intensities are areas, averaged over directions and for a mole of the formula as it's written. A relative one has the largest as 100. Brackets give the direction of the field that is absorbed. Only the main shares of the kinetic energy are given.", "The remaining notes are on the crystal's structure and ground state.", "The gap in r²SCAN is typically 20 to 30% too narrow, by our tests.", "r²SCAN can choose the wrong magnetic order, or give one to a crystal that really has none."], "caution": "Some of these results are doubtful; see the notes after them.", "structure": {"cell": {"a": 14.74, "b": 10.445, "c": 10.434, "beta": 134.88}, "sites": [["Gd", "2a", 0, 0, 0], ["Gd", "4c", 0.2174, 0.5307, 0.968], ["Lu", "2a", 0, 0.4956, 0], ["Lu", "2b", 0, 0.0642, 0.5], ["Lu", "2b", 0, 0.5657, 0.5], ["Lu", "4c", 0.003, 0.7795, 0.2525], ["Lu", "4c", 0.0039, 0.283, 0.2568], ["Lu", "4c", 0.2179, 0.0317, 0.4691], ["Lu", "4c", 0.2494, 0.28, 0.7814], ["Lu", "4c", 0.2488, 0.7824, 0.7141], ["O", "4c", 0.0965, 0.4103, 0.7015], ["O", "4c", 0.0963, 0.6514, 0.991], ["O", "4c", 0.0973, 0.9114, 0.4882], ["O", "4c", 0.1015, 0.1547, 0.2144], ["O", "4c", 0.1258, 0.1429, 0.7763], ["O", "4c", 0.1287, 0.9148, 0.9754], ["O", "4c", 0.13, 0.6391, 0.4775], ["O", "4c", 0.1305, 0.4244, 0.2828], ["O", "4c", 0.1367, 0.3726, 0.0188], ["O", "4c", 0.1375, 0.6877, 0.755], ["O", "4c", 0.1425, 0.182, 0.5237], ["O", "4c", 0.1466, 0.8782, 0.2696]], "relaxed_in": "r²SCAN", "starting_structure": "a guess, made by putting other elements into another crystal's structure, and relaxing or resizing it with learned potentials"}, "values": {"infrared_active_lines": 117, "strongest_line_cm-1": 279, "its_intensity_km_per_mol": 4268, "total_intensity_km_per_mol": 30099, "highest_polar_longitudinal_frequency_cm-1": 621, "lines": [{"frequency_cm-1": 83, "symmetry": "A (∥ b)", "relative_intensity": 0, "raman_active": true, "kinetic_energy": "Lu 89%"}, {"frequency_cm-1": 86, "symmetry": "B (⊥ b)", "relative_intensity": 0, "raman_active": true, "kinetic_energy": "Lu 58%, Gd 37%"}, {"frequency_cm-1": 88, "symmetry": "A (∥ b)", "relative_intensity": 0, "raman_active": true, "kinetic_energy": "Lu 95%"}, {"frequency_cm-1": 89, "symmetry": "B (⊥ b)", "relative_intensity": 0, "raman_active": true, "kinetic_energy": "Lu 79%, Gd 16%"}, {"frequency_cm-1": 95, "symmetry": "A (∥ b)", "relative_intensity": 0, "raman_active": true, "kinetic_energy": "Lu 81%"}, {"frequency_cm-1": 95, "symmetry": "B (⊥ b)", "relative_intensity": 0, "raman_active": true, "kinetic_energy": "Lu 72%, Gd 24%"}, {"frequency_cm-1": 96, "symmetry": "A (∥ b)", "relative_intensity": 0, "raman_active": true, "kinetic_energy": "Lu 84%"}, {"frequency_cm-1": 96, "symmetry": "B (⊥ b)", "relative_intensity": 0, "raman_active": true, "kinetic_energy": "Lu 77%, Gd 19%"}, {"frequency_cm-1": 97, "symmetry": "A (∥ b)", "relative_intensity": 0, "raman_active": true, "kinetic_energy": "Lu 87%"}, {"frequency_cm-1": 100, "symmetry": "A (∥ b)", "relative_intensity": 0, "raman_active": true, "kinetic_energy": "Lu 78%, Gd 19%"}, {"frequency_cm-1": 101, "symmetry": "B (⊥ b)", "relative_intensity": 0, "raman_active": true, "kinetic_energy": "Lu 77%, Gd 20%"}, {"frequency_cm-1": 101, "symmetry": "B (⊥ b)", "relative_intensity": 0, "raman_active": true, "kinetic_energy": "Lu 76%, Gd 20%"}, {"frequency_cm-1": 111, "symmetry": "B (⊥ b)", "relative_intensity": 0, "raman_active": true, "kinetic_energy": "Lu 96%"}, {"frequency_cm-1": 113, "symmetry": "B (⊥ b)", "relative_intensity": 0, "raman_active": true, "kinetic_energy": "Lu 92%"}, {"frequency_cm-1": 113, "symmetry": "A (∥ b)", "relative_intensity": 0, "raman_active": true, "kinetic_energy": "Lu 86%"}, {"frequency_cm-1": 117, "symmetry": "A (∥ b)", "relative_intensity": 0, "raman_active": true, "kinetic_energy": "Lu 75%, Gd 20%"}, {"frequency_cm-1": 123, "symmetry": "B (⊥ b)", "relative_intensity": 0, "raman_active": true, "kinetic_energy": "Lu 79%, Gd 19%"}, {"frequency_cm-1": 123, "symmetry": "B (⊥ b)", "relative_intensity": 0, "raman_active": true, "kinetic_energy": "Lu 89%"}, {"frequency_cm-1": 124, "symmetry": "A (∥ b)", "relative_intensity": 0, "raman_active": true, "kinetic_energy": "Lu 90%"}, {"frequency_cm-1": 129, "symmetry": "A (∥ b)", "relative_intensity": 0, "raman_active": true, "kinetic_energy": "Lu 66%, Gd 32%"}, {"frequency_cm-1": 130, "symmetry": "B (⊥ b)", "relative_intensity": 0, "raman_active": true, "kinetic_energy": "Lu 82%, Gd 16%"}, {"frequency_cm-1": 130, "symmetry": "B (⊥ b)", "relative_intensity": 0, "raman_active": true, "kinetic_energy": "Lu 85%"}, {"frequency_cm-1": 131, "symmetry": "B (⊥ b)", "relative_intensity": 0, "raman_active": true, "kinetic_energy": "Lu 94%"}, {"frequency_cm-1": 133, "symmetry": "A (∥ b)", "relative_intensity": 0, "raman_active": true, "kinetic_energy": "Lu 52%, Gd 45%"}, {"frequency_cm-1": 134, "symmetry": "B (⊥ b)", "relative_intensity": 0, "raman_active": true, "kinetic_energy": "Lu 77%, Gd 20%"}, {"frequency_cm-1": 142, "symmetry": "A (∥ b)", "relative_intensity": 0, "raman_active": true, "kinetic_energy": "Lu 79%, Gd 18%"}, {"frequency_cm-1": 142, "symmetry": "B (⊥ b)", "relative_intensity": 0, "raman_active": true, "kinetic_energy": "Lu 94%"}, {"frequency_cm-1": 144, "symmetry": "A (∥ b)", "relative_intensity": 0, "raman_active": true, "kinetic_energy": "Lu 80%, Gd 16%"}, {"frequency_cm-1": 145, "symmetry": "B (⊥ b)", "relative_intensity": 0, "raman_active": true, "kinetic_energy": "Lu 79%, Gd 18%"}, {"frequency_cm-1": 146, "symmetry": "A (∥ b)", "relative_intensity": 0, "raman_active": true, "kinetic_energy": "Lu 65%, Gd 31%"}, {"frequency_cm-1": 170, "symmetry": "A (∥ b)", "relative_intensity": 0, "raman_active": true, "kinetic_energy": "Lu 87%"}, {"frequency_cm-1": 171, "symmetry": "A (∥ b)", "relative_intensity": 0, "raman_active": true, "kinetic_energy": "Lu 75%, Gd 20%"}, {"frequency_cm-1": 173, "symmetry": "A (∥ b)", "relative_intensity": 0, "raman_active": true, "kinetic_energy": "Lu 92%"}, {"frequency_cm-1": 174, "symmetry": "B (⊥ b)", "relative_intensity": 0, "raman_active": true, "kinetic_energy": "Lu 91%"}, {"frequency_cm-1": 175, "symmetry": "A (∥ b)", "relative_intensity": 0, "raman_active": true, "kinetic_energy": "Lu 91%"}, {"frequency_cm-1": 176, "symmetry": "B (⊥ b)", "relative_intensity": 0, "raman_active": true, "kinetic_energy": "Lu 74%, Gd 23%"}, {"frequency_cm-1": 178, "symmetry": "B (⊥ b)", "relative_intensity": 0, "raman_active": true, "kinetic_energy": "Lu 84%"}, {"frequency_cm-1": 179, "symmetry": "A (∥ b)", "relative_intensity": 0, "raman_active": true, "kinetic_energy": "Lu 70%, Gd 26%"}, {"frequency_cm-1": 180, "symmetry": "B (⊥ b)", "relative_intensity": 0, "raman_active": true, "kinetic_energy": "Lu 68%, Gd 28%"}, {"frequency_cm-1": 180, "symmetry": "B (⊥ b)", "relative_intensity": 0, "raman_active": true, "kinetic_energy": "Lu 58%, Gd 36%"}, {"frequency_cm-1": 182, "symmetry": "A (∥ b)", "relative_intensity": 0, "raman_active": true, "kinetic_energy": "Lu 64%, Gd 32%"}, {"frequency_cm-1": 184, "symmetry": "B (⊥ b)", "relative_intensity": 0, "raman_active": true, "kinetic_energy": "Gd 49%, Lu 47%"}, {"frequency_cm-1": 216, "symmetry": "B (⊥ b)", "relative_intensity": 0, "raman_active": true, "kinetic_energy": "Lu 76%, Gd 23%"}, {"frequency_cm-1": 217, "symmetry": "A (∥ b)", "relative_intensity": 0, "raman_active": true, "kinetic_energy": "Lu 74%, Gd 25%"}, {"frequency_cm-1": 217, "symmetry": "B (⊥ b)", "relative_intensity": 0, "raman_active": true, "kinetic_energy": "Lu 73%, Gd 26%"}, {"frequency_cm-1": 279, "symmetry": "A (∥ b)", "relative_intensity": 85, "raman_active": true, "kinetic_energy": "O 91%", "motion": "stretches Lu–O"}, {"frequency_cm-1": 279, "symmetry": "B (⊥ b)", "relative_intensity": 100, "raman_active": true, "kinetic_energy": "O 91%", "motion": "stretches Lu–O"}, {"frequency_cm-1": 286, "symmetry": "B (⊥ b)", "relative_intensity": 99, "raman_active": true, "kinetic_energy": "O 90%", "motion": "stretches Lu–O"}, {"frequency_cm-1": 307, "symmetry": "A (∥ b)", "relative_intensity": 21, "raman_active": true, "kinetic_energy": "O 95%", "motion": "stretches Lu–O"}, {"frequency_cm-1": 307, "symmetry": "B (⊥ b)", "relative_intensity": 28, "raman_active": true, "kinetic_energy": "O 93%", "motion": "stretches Lu–O"}, {"frequency_cm-1": 312, "symmetry": "A (∥ b)", "relative_intensity": 22, "raman_active": true, "kinetic_energy": "O 94%", "motion": "stretches Lu–O"}, {"frequency_cm-1": 316, "symmetry": "B (⊥ b)", "relative_intensity": 8, "raman_active": true, "kinetic_energy": "O 97%", "motion": "stretches Lu–O"}, {"frequency_cm-1": 317, "symmetry": "B (⊥ b)", "relative_intensity": 29, "raman_active": true, "kinetic_energy": "O 94%", "motion": "stretches Lu–O"}, {"frequency_cm-1": 320, "symmetry": "B (⊥ b)", "relative_intensity": 0, "raman_active": true, "kinetic_energy": "O 96%"}, {"frequency_cm-1": 321, "symmetry": "A (∥ b)", "relative_intensity": 1, "raman_active": true, "kinetic_energy": "O 98%", "motion": "stretches Lu–O"}, {"frequency_cm-1": 325, "symmetry": "B (⊥ b)", "relative_intensity": 10, "raman_active": true, "kinetic_energy": "O 96%", "motion": "stretches Lu–O"}, {"frequency_cm-1": 326, "symmetry": "A (∥ b)", "relative_intensity": 4, "raman_active": true, "kinetic_energy": "O 97%", "motion": "stretches Lu–O"}, {"frequency_cm-1": 327, "symmetry": "A (∥ b)", "relative_intensity": 12, "raman_active": true, "kinetic_energy": "O 96%"}, {"frequency_cm-1": 331, "symmetry": "A (∥ b)", "relative_intensity": 0, "raman_active": true, "kinetic_energy": "O 99%", "motion": "stretches Lu–O"}, {"frequency_cm-1": 332, "symmetry": "B (⊥ b)", "relative_intensity": 12, "raman_active": true, "kinetic_energy": "O 98%"}, {"frequency_cm-1": 332, "symmetry": "B (⊥ b)", "relative_intensity": 27, "raman_active": true, "kinetic_energy": "O 96%", "motion": "stretches Lu–O"}, {"frequency_cm-1": 336, "symmetry": "B (⊥ b)", "relative_intensity": 0, "raman_active": true, "kinetic_energy": "O 97%", "motion": "stretches Gd–O and Lu–O"}, {"frequency_cm-1": 339, "symmetry": "A (∥ b)", "relative_intensity": 0, "raman_active": true, "kinetic_energy": "O 99%", "motion": "stretches Lu–O"}, {"frequency_cm-1": 350, "symmetry": "A (∥ b)", "relative_intensity": 13, "raman_active": true, "kinetic_energy": "O 97%", "motion": "stretches Lu–O"}, {"frequency_cm-1": 353, "symmetry": "B (⊥ b)", "relative_intensity": 6, "raman_active": true, "kinetic_energy": "O 98%", "motion": "stretches Lu–O"}, {"frequency_cm-1": 355, "symmetry": "B (⊥ b)", "relative_intensity": 4, "raman_active": true, "kinetic_energy": "O 98%", "motion": "stretches Lu–O"}, {"frequency_cm-1": 356, "symmetry": "A (∥ b)", "relative_intensity": 0, "raman_active": true, "kinetic_energy": "O 98%", "motion": "stretches Lu–O"}, {"frequency_cm-1": 357, "symmetry": "B (⊥ b)", "relative_intensity": 28, "raman_active": true, "kinetic_energy": "O 97%", "motion": "stretches Lu–O"}, {"frequency_cm-1": 357, "symmetry": "A (∥ b)", "relative_intensity": 0, "raman_active": true, "kinetic_energy": "O 98%", "motion": "stretches Lu–O"}, {"frequency_cm-1": 361, "symmetry": "B (⊥ b)", "relative_intensity": 2, "raman_active": true, "kinetic_energy": "O 99%", "motion": "stretches Lu–O"}, {"frequency_cm-1": 362, "symmetry": "B (⊥ b)", "relative_intensity": 27, "raman_active": true, "kinetic_energy": "O 97%", "motion": "stretches Lu–O"}, {"frequency_cm-1": 362, "symmetry": "A (∥ b)", "relative_intensity": 15, "raman_active": true, "kinetic_energy": "O 97%", "motion": "stretches Lu–O"}, {"frequency_cm-1": 364, "symmetry": "B (⊥ b)", "relative_intensity": 52, "raman_active": true, "kinetic_energy": "O 95%", "motion": "stretches Lu–O"}, {"frequency_cm-1": 366, "symmetry": "A (∥ b)", "relative_intensity": 45, "raman_active": true, "kinetic_energy": "O 96%", "motion": "stretches Lu–O"}, {"frequency_cm-1": 370, "symmetry": "A (∥ b)", "relative_intensity": 0, "raman_active": true, "kinetic_energy": "O 98%"}, {"frequency_cm-1": 380, "symmetry": "B (⊥ b)", "relative_intensity": 0, "raman_active": true, "kinetic_energy": "O 96%", "motion": "stretches Lu–O"}, {"frequency_cm-1": 383, "symmetry": "A (∥ b)", "relative_intensity": 0, "raman_active": true, "kinetic_energy": "O 96%", "motion": "stretches Lu–O"}, {"frequency_cm-1": 385, "symmetry": "A (∥ b)", "relative_intensity": 0, "raman_active": true, "kinetic_energy": "O 97%", "motion": "stretches Lu–O"}, {"frequency_cm-1": 389, "symmetry": "B (⊥ b)", "relative_intensity": 1, "raman_active": true, "kinetic_energy": "O 96%", "motion": "stretches Lu–O"}, {"frequency_cm-1": 393, "symmetry": "A (∥ b)", "relative_intensity": 0, "raman_active": true, "kinetic_energy": "O 97%", "motion": "stretches Lu–O"}, {"frequency_cm-1": 396, "symmetry": "A (∥ b)", "relative_intensity": 0, "raman_active": true, "kinetic_energy": "O 97%", "motion": "stretches Lu–O"}, {"frequency_cm-1": 400, "symmetry": "B (⊥ b)", "relative_intensity": 0, "raman_active": true, "kinetic_energy": "O 97%"}, {"frequency_cm-1": 402, "symmetry": "A (∥ b)", "relative_intensity": 0, "raman_active": true, "kinetic_energy": "O 97%", "motion": "stretches Lu–O"}, {"frequency_cm-1": 407, "symmetry": "B (⊥ b)", "relative_intensity": 0, "raman_active": true, "kinetic_energy": "O 98%", "motion": "stretches Lu–O"}, {"frequency_cm-1": 410, "symmetry": "A (∥ b)", "relative_intensity": 0, "raman_active": true, "kinetic_energy": "O 98%", "motion": "stretches Lu–O"}, {"frequency_cm-1": 419, "symmetry": "B (⊥ b)", "relative_intensity": 3, "raman_active": true, "kinetic_energy": "O 99%", "motion": "stretches Lu–O"}, {"frequency_cm-1": 422, "symmetry": "B (⊥ b)", "relative_intensity": 2, "raman_active": true, "kinetic_energy": "O 99%", "motion": "stretches Lu–O"}, {"frequency_cm-1": 422, "symmetry": "A (∥ b)", "relative_intensity": 1, "raman_active": true, "kinetic_energy": "O 99%"}, {"frequency_cm-1": 435, "symmetry": "A (∥ b)", "relative_intensity": 0, "raman_active": true, "kinetic_energy": "O 98%", "motion": "stretches Lu–O"}, {"frequency_cm-1": 442, "symmetry": "B (⊥ b)", "relative_intensity": 0, "raman_active": true, "kinetic_energy": "O 98%", "motion": "stretches Lu–O"}, {"frequency_cm-1": 444, "symmetry": "B (⊥ b)", "relative_intensity": 0, "raman_active": true, "kinetic_energy": "O 98%", "motion": "stretches Lu–O"}, {"frequency_cm-1": 445, "symmetry": "A (∥ b)", "relative_intensity": 0, "raman_active": true, "kinetic_energy": "O 98%", "motion": "stretches Lu–O"}, {"frequency_cm-1": 450, "symmetry": "A (∥ b)", "relative_intensity": 0, "raman_active": true, "kinetic_energy": "O 97%", "motion": "stretches Lu–O"}, {"frequency_cm-1": 467, "symmetry": "B (⊥ b)", "relative_intensity": 3, "raman_active": true, "kinetic_energy": "O 99%", "motion": "stretches Lu–O"}, {"frequency_cm-1": 469, "symmetry": "A (∥ b)", "relative_intensity": 1, "raman_active": true, "kinetic_energy": "O 99%", "motion": "stretches Lu–O"}, {"frequency_cm-1": 473, "symmetry": "B (⊥ b)", "relative_intensity": 3, "raman_active": true, "kinetic_energy": "O 99%", "motion": "stretches Lu–O"}, {"frequency_cm-1": 480, "symmetry": "B (⊥ b)", "relative_intensity": 0, "raman_active": true, "kinetic_energy": "O 99%", "motion": "stretches Lu–O"}, {"frequency_cm-1": 482, "symmetry": "B (⊥ b)", "relative_intensity": 0, "raman_active": true, "kinetic_energy": "O 99%", "motion": "stretches Lu–O"}, {"frequency_cm-1": 487, "symmetry": "A (∥ b)", "relative_intensity": 0, "raman_active": true, "kinetic_energy": "O 99%", "motion": "stretches Lu–O"}, {"frequency_cm-1": 497, "symmetry": "B (⊥ b)", "relative_intensity": 0, "raman_active": true, "kinetic_energy": "O 99%", "motion": "stretches Lu–O"}, {"frequency_cm-1": 503, "symmetry": "B (⊥ b)", "relative_intensity": 0, "raman_active": true, "kinetic_energy": "O 99%", "motion": "stretches Lu–O"}, {"frequency_cm-1": 503, "symmetry": "A (∥ b)", "relative_intensity": 0, "raman_active": true, "kinetic_energy": "O 99%", "motion": "stretches Lu–O"}, {"frequency_cm-1": 519, "symmetry": "A (∥ b)", "relative_intensity": 0, "raman_active": true, "kinetic_energy": "O 98%", "motion": "stretches Lu–O"}, {"frequency_cm-1": 530, "symmetry": "B (⊥ b)", "relative_intensity": 0, "raman_active": true, "kinetic_energy": "O 98%", "motion": "stretches Lu–O"}, {"frequency_cm-1": 537, "symmetry": "B (⊥ b)", "relative_intensity": 0, "raman_active": true, "kinetic_energy": "O 98%", "motion": "stretches Lu–O"}, {"frequency_cm-1": 537, "symmetry": "A (∥ b)", "relative_intensity": 0, "raman_active": true, "kinetic_energy": "O 98%", "motion": "stretches Lu–O"}, {"frequency_cm-1": 562, "symmetry": "A (∥ b)", "relative_intensity": 8, "raman_active": true, "kinetic_energy": "O 98%", "motion": "stretches Lu–O"}, {"frequency_cm-1": 564, "symmetry": "B (⊥ b)", "relative_intensity": 9, "raman_active": true, "kinetic_energy": "O 98%", "motion": "stretches Lu–O"}, {"frequency_cm-1": 566, "symmetry": "B (⊥ b)", "relative_intensity": 10, "raman_active": true, "kinetic_energy": "O 98%", "motion": "stretches Lu–O"}, {"frequency_cm-1": 578, "symmetry": "A (∥ b)", "relative_intensity": 0, "raman_active": true, "kinetic_energy": "O 100%", "motion": "stretches Lu–O"}, {"frequency_cm-1": 583, "symmetry": "A (∥ b)", "relative_intensity": 0, "raman_active": true, "kinetic_energy": "O 100%", "motion": "stretches Lu–O"}, {"frequency_cm-1": 587, "symmetry": "A (∥ b)", "relative_intensity": 0, "raman_active": true, "kinetic_energy": "O 100%", "motion": "stretches Lu–O and Gd–O"}, {"frequency_cm-1": 593, "symmetry": "A (∥ b)", "relative_intensity": 0, "raman_active": true, "kinetic_energy": "O 98%", "motion": "stretches Lu–O"}, {"frequency_cm-1": 598, "symmetry": "A (∥ b)", "relative_intensity": 0, "raman_active": true, "kinetic_energy": "O 98%", "motion": "stretches Lu–O"}, {"frequency_cm-1": 604, "symmetry": "A (∥ b)", "relative_intensity": 0, "raman_active": true, "kinetic_energy": "O 98%", "motion": "stretches Lu–O"}, {"frequency_cm-1": 604, "symmetry": "B (⊥ b)", "relative_intensity": 0, "raman_active": true, "kinetic_energy": "O 98%", "motion": "stretches Lu–O"}, {"frequency_cm-1": 609, "symmetry": "B (⊥ b)", "relative_intensity": 0, "raman_active": true, "kinetic_energy": "O 98%", "motion": "stretches Lu–O"}]}, "ground_state": {"method": "r²SCAN", "program": "dft", "energy_above_hull_meV_per_atom": 6, "magnetic_order": "ferrimagnetic", "kind_of_order_is_decided_in_this_method": false}, "notes_on_the_results": {"notes": ["Those differ slightly, which adds to the error of any difference between the runs, and can by itself fail a check.", "The field's k-mesh was a little too coarse. So HSE06's response is corrected by half of the change that PBEsol shows from that mesh to a converged one, since HSE06's electronic permittivity changed by about that share in our tests. Uncorrected, the mean electronic permittivity is 3.60. In our tests HSE06's electronic permittivity was 5% below the measured one in MnO, and 7 to 25% below PBEsol+U's in four oxides.", "The second strongest line, at 286 cm⁻¹, is 99% as strong as the strongest, so a small error could make them change places.", "The Born charges, as means over directions and each element's atoms, are 3.78 for Gd, 3.62 for Lu and −2.43 for O. A line's dipole needn't follow from the mean Born charges, since their principal values run from 2.83 to 4.23 for Lu.", "The remaining notes are on the crystal's structure and ground state.", "The magnetic order is undecided, since the lowest states are too close to rank with confidence."]}, "run_times": {"this_property": ["r²SCAN finite-difference Γ-point phonons with their ground state (40 atoms, 24 k-points, spin-polarised): 69 min on 16 vCPUs (AMD EPYC).", "r²SCAN single point with Berry-phase polarisation, 121 runs (40 atoms, 3×3×3 k-mesh, spin-polarised): 39 s to 1.7 min each on 16 vCPUs (AMD EPYC), summing to 2.3 h.", "HSE06 single point (40 atoms, 4 k-points, spin-polarised): 87 s on 16 vCPUs (AMD EPYC).", "HSE06 DFPT permittivity and Born charges with their ground state (40 atoms, 4 k-points, spin-polarised): 38 min on 32 vCPUs (AMD EPYC).", "PBEsol single point, 2 runs (40 atoms, spin-polarised): 26 s (24 k-points) and 73 s (4×4×4 k-mesh) on 16 vCPUs (AMD EPYC).", "PBEsol single point with band energies, 2 runs (40 atoms, 4×4×4 k-mesh, spin-polarised): 64 s (bands at 5 k-points) and 2.5 min (bands at 68 k-points) on 16 vCPUs (AMD EPYC).", "PBEsol DFPT permittivity and Born charges with their ground state (40 atoms, 4 k-points, spin-polarised): 5.9 min on 16 vCPUs (AMD EPYC).", "PBEsol DFPT permittivity and Born charges with their ground state (40 atoms, 24 k-points, further k-points of its own for the field's response, spin-polarised): 3.7 min on 16 vCPUs (AMD EPYC).", "Together these used 80 vCPU-hours."]}}